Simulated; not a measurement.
{"formula": "InP", "space_group": "Fm-3m", "property": "optical response and colour of a metal", "method": {"name": "r²SCAN", "program": "dft", "known_error": "In our tests on 21 metals, its reflectance near 633 nm missed the measured one by 4 percentage points in the median, but by 19 to 28 in copper, TiN and AuAl₂, and in an earlier test by 38 in VN."}, "notes": ["The spectrum is that of independent particles, without local fields or spin–orbit coupling. The free electrons' damping isn't calculated, but taken as 0.1 eV. The transitions between bands are smeared by 0.1 eV, and their lifetimes, which would smooth peaks and dips, are left out.", "A reflectance is a flat surface's at normal incidence, and the colour is that of its mirror reflection in daylight. They and ε are means over polarisations. The film is free-standing and has that mean ε, and the sunlight is AM1.5G. The sphere is far smaller than the wavelength, and a value for a range is a mean over photon energy.", "The lowest plasmon is taken as the first energy at which ε₁ rises through zero with an ε₂ under 2, or under 5 if that zero is sharp. The strongest peak of energy loss can lie far higher.", "The remaining notes are on the crystal's structure and ground state.", "A real form can lie above another if it is made at high pressure or temperature. DFT can also misrank two forms, as r²SCAN puts rutile above anatase, and hcp Co above bcc."], "values": {"unscreened_plasma_energy_of_free_electrons_eV": 6.16, "lowest_plasmon_eV": 1.41, "interband_onset_eV": null, "width_of_clear_window_above_plasmon_eV": 0.36, "reflectance_percent": {"450 nm": 59, "550 nm": 51, "633 nm": 42, "650 nm": 40}, "permittivity_at_633_nm": {"ε1": 21, "ε2": 5.5}, "interband_ε2": {"0.5 eV": 4.1, "0.75 eV": 0.99, "1 eV": 0.34, "1.25 eV": 0.13, "1.5 eV": 0.12, "2 eV": 6.8, "3 eV": 35, "5 eV": 6.7}, "colour_CIELAB": {"L*": 76, "a*": -3, "b*": -9, "C*": 9}, "sunlight_absorbed_by_an_opaque_piece_percent": 43, "daylight_through_a_10_nm_film_percent": 20, "absorption_of_a_small_sphere_in_water_um2_per_um3": {"400 to 700 nm": 5.1, "700 to 1350 nm": 12}, "mean_interband_ε2_from_800_to_2500_nm": 0.74}, "structure": {"cell": {"a": 5.495}, "sites": [["In", "4a", 0, 0, 0], ["P", "4b", 0.5, 0.5, 0.5]], "relaxed_in": "r²SCAN", "starting_structure": "a calculated one from the Materials Project"}, "ground_state": {"method": "r²SCAN", "program": "dft", "energy_above_hull_meV_per_atom": 277, "magnetic_order": "none"}, "notes_on_the_results": {"notes": ["With the transitions between bands, the lowest plasmon lies at 1.41 eV, where the mean ε₁ rises through zero and ε₂, with the free electrons' part, is 1.4.", "Up to 8 eV, the mean ε₂ of the transitions between bands has local peaks of 36 at 2.9 eV and 6.2 at 6.8 eV. It is already over 1 at 0.3 eV, the lowest energy that is looked at, so no onset is given. But it falls under 1 higher up. Counting only energies below 5 eV, it stays there longest from 0.75 eV, and that stretch ends at 1.77 eV. It stays under 1 from the plasmon up to 1.77 eV, which is a clear window of 0.36 eV.", "Between 0.5 and 5 eV, a small sphere of it in water absorbs with its most prominent peak at 1.33 eV, where its cross-section for each volume is 81 μm² per μm³ and ε is −3.2 + 1.7i. The sphere's plasmon needs ε₁ near −3.5 and a small ε₂.", "The remaining notes are on the crystal's structure and ground state.", "The crystal lies 277 meV per atom above another structure of this formula, a measured one (COD 9008852) in space group F-43m."]}, "run_times": {"this_property": ["r²SCAN single point with independent-particle optics (2 atoms, 11×11×11 k-mesh, 13 empty bands): 19 s on 4 vCPUs (AMD EPYC)."]}}